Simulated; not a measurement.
{"formula": "Na3CdIn3Cl8", "space_group": "R-3m", "property": "electric field gradients and quadrupole couplings", "method": {"name": "r²SCAN+rVV10", "program": "dft", "known_error": "In our tests on 74 crystals, 83 quadrupole couplings of various elements lay typically 10% from the measured ones, and within 25% four times in five, though small ones can be far off."}, "notes": ["The gradients are for atoms at rest. Vzz is the tensor's principal value of largest size. A coupling is the size of eQVzz/h, for the isotope's tabulated quadrupole moment Q (Stone, IAEA, INDC(NDS)-0833, 2021). A site's number counts its element's sites in the structure's order.", "Spin–orbit coupling is left out, which can move the gradients at and beside In. In our tests it moved some heavy elements' by next to nothing, and Bi's in Bi₂Se₃ by over half.", "The remaining notes are on the crystal's structure and ground state.", "The gap of a halide in r²SCAN+rVV10 is typically 25 to 35% too narrow, by our tests."], "structure": {"cell": {"a": 7.965, "c": 22.285}, "sites": [["Na", "9d", 0.5, 0, 0.5], ["Cd", "3b", 0, 0, 0.5], ["In", "9e", 0.5, 0, 0], ["Cl", "6c", 0, 0, 0.236], ["Cl", "18h", 0.1586, 0.8414, 0.5671]], "relaxed_in": "r²SCAN+rVV10", "starting_structure": "a calculated one from the Alexandria database"}, "values": {"sites": {"Na": {"Vzz_1e21_V_per_m2": 0.22, "asymmetry": 0.11, "isotope": "23Na", "quadrupole_coupling_size_MHz": 0.548, "highest_NQR_line_MHz": 0.275}, "Cd": {"Vzz_1e21_V_per_m2": 0.57, "asymmetry": 0.0}, "In": {"Vzz_1e21_V_per_m2": -3.09, "asymmetry": 0.4, "isotope": "115In", "quadrupole_coupling_size_MHz": 57.6, "highest_NQR_line_MHz": 9.48}, "Cl1": {"Vzz_1e21_V_per_m2": 1.37, "asymmetry": 0.0, "Vzz_axis": "along c", "isotope": "35Cl", "quadrupole_coupling_size_MHz": 2.71, "highest_NQR_line_MHz": 1.35}, "Cl2": {"Vzz_1e21_V_per_m2": 4.02, "asymmetry": 0.35, "Vzz_axis": "towards a neighbouring Cd", "isotope": "35Cl", "quadrupole_coupling_size_MHz": 7.94, "highest_NQR_line_MHz": 4.05}}}, "ground_state": {"method": "r²SCAN+rVV10", "program": "dft", "energy_above_hull_meV_per_atom": 50, "magnetic_order": "none"}, "notes_on_the_results": {"notes": ["By Löwdin's projections, Cl1's p orbital along the axis of Vzz holds 1.84 electrons, and the two across it 1.88 each on average; Cl2's p orbital along the axis of Vzz holds 1.86 electrons, and the two across it 1.88 each on average. These counts move charge from anions to cations, so they compare only between sites with like neighbours, and to about 0.03 electron. In our tests an imbalance of under 0.2 electron followed the gradient poorly."]}, "run_times": {"this_property": ["r²SCAN+rVV10 single point with electric field gradients (15 atoms, 100 k-points): 29 s on 4 vCPUs (Intel Xeon).", "r²SCAN+rVV10 single point (15 atoms, 100 k-points): 37 s on 4 vCPUs (Intel Xeon).", "Together these used 4.4 vCPU-minutes."]}}